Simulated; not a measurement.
{"formula": "Sc5Ga2Sn2", "space_group": "Cmce", "property": "relaxed structure and formation energy", "method": {"name": "r²SCAN", "program": "dft", "known_error": "On alloys and other crystals with few anions or none in our tests, it missed measured formation enthalpies by 0.05 eV per atom and volumes by 1.5% on average. Its competing phases and elements may have used any of our builds. Put on one zero, their energies agreed within 0.13 meV per atom in nine of ten, but about one magnetic run in fifty ended in another state."}, "notes": ["A learned potential took the relaxation's first steps, and DFT finished it. No distortion of lower symmetry was looked for, except any that an order of spins or orbitals brings, so the crystal may be unstable against one.", "The values with spin–orbit coupling rest on a further run, with no atom moved. All the others leave it out.", "The hull is built from a list of measured and predicted phases of these elements, in the same method. Most of those were relaxed by a learned potential and then loosely by DFT, which in a few left the potential's cell as it was.", "In our tests the cohesive energies of 22 transition metals missed by 0.4 eV per atom on average, and a compound carries its elements' errors in proportion.", "The states at the Fermi level are averaged over about 0.1 eV.", "A label such as Sc1 counts that element's sites, in the structure's order.", "The formation energy is relative to hcp Sc (ferromagnetic in r²SCAN, unlike the real metal; the moments lower that metal by about 40 meV per Sc atom), α-Ga and grey Sn.", "Our list of phases has no other structure of this formula, so none was compared.", "r²SCAN puts grey tin, the reference for Sn, about 0.1 eV per atom too far below white tin, the metal (against the real difference in Mehl et al., arXiv:2010.07168). So a metal's formation energy can be about 0.1 eV too high for each Sn atom, as our fit to measured intermetallics also finds, with a wide scatter. That changes its energy above the hull only where elemental Sn is a competing phase."], "structure": {"cell": {"a": 14.505, "b": 7.481, "c": 7.355}, "sites": [["Sc", "4a", 0, 0, 0], ["Sc", "16g", 0.1301, 0.175, 0.3256], ["Ga", "8f", 0, 0.123, 0.624], ["Sn", "8d", 0.212, 0, 0]], "relaxed_in": "r²SCAN", "before_relaxation": {"source": "a calculated one from the Alexandria database", "space_group": "Cmce", "cell": {"a": 14.54, "b": 7.513, "c": 7.355}, "sites": [["Sc", "4a", 0, 0, 0], ["Sc", "16g", 0.1299, 0.1767, 0.3247], ["Ga", "8f", 0, 0.1234, 0.6243], ["Sn", "8d", 0.2131, 0, 0]]}}, "values": {"formation_energy_eV_per_atom": -0.682, "energy_above_hull_meV_per_atom": 38, "cohesive_energy_eV_per_atom": 4.27, "band_gap_eV": 0.0, "states_at_fermi_level_per_eV_per_atom": 0.5, "unenhanced_sommerfeld_coefficient_mJ_per_K2_per_mol_of_atoms": 1.19, "density_g_per_cm3": 5.01, "volume_Å3_per_atom": 22.17, "magnetic_order": "none", "formation_energy_with_spin_orbit_eV_per_atom": -0.683, "band_gap_with_spin_orbit_eV": 0.0, "states_at_fermi_level_with_spin_orbit_per_eV_per_atom": 0.51, "dimensions_of_bonding": 3, "is_polar": false, "nearest_neighbours_Å": {"Ga–Ga": 2.59, "Sc–Ga": 2.84, "Sc–Sn": 2.93}, "neighbours": {"Sc1": "4 Ga (2 at 2.92 and 2 at 2.96 Å), 2 Sn at 3.07 Å and 8 Sc (4 at 3.32 and 4 at 3.33 Å)", "Sc2": "3 Ga (1 at 2.84, 1 at 2.92 and 1 at 2.94 Å), 3 Sn (1 at 2.93, 1 at 2.98 and 1 at 2.99 Å) and 9 Sc at 3.32 to 3.90 Å", "Ga": "1 Ga at 2.59 Å and 8 Sc at 2.84 to 2.96 Å", "Sn": "7 Sc at 2.93 to 3.07 Å"}, "shortest_distances_of_other_pairs_Å": {"Sn–Sn": 3.84}, "lowest_mixture_of_other_formulas": [{"formula": "Sc5Sn3", "space_group": "P6_3/mcm", "share_of_atoms": 0.593, "formation_energy_eV_per_atom": -0.753, "structure_is_from": "the Materials Project"}, {"formula": "ScGa", "space_group": "Cmcm", "share_of_atoms": 0.259, "formation_energy_eV_per_atom": -0.683, "structure_is_from": "the Materials Project"}, {"formula": "Sc3Ga5", "space_group": "Pnma", "share_of_atoms": 0.148, "formation_energy_eV_per_atom": -0.655, "structure_is_from": "the Materials Project"}], "energy_above_that_mixture_meV_per_atom": 38}, "notes_on_the_results": {"notes": ["No lower state came from starting with parallel or opposed spins."]}, "run_times": {"relaxation_and_ground_state": ["The learned potential PET-MAD, first guess at the structure, which DFT may not use (18 atoms): 17 s on 4 vCPUs (AMD EPYC).", "r²SCAN single point, 2 runs (18 atoms): 27 s (3×3×3 k-mesh, spin-polarised) and 27 s (90 k-points, light settings) on 4 vCPUs (Intel Xeon).", "r²SCAN single point, 9 runs (18 atoms): from 7 s to 19 s (both of those: 90 k-points, spin-polarised, light settings) on 16 vCPUs, summing to 2.1 min.", "r²SCAN relaxation (18 atoms, 90 k-points, 5 steps): 11 s on 16 vCPUs (Intel Xeon).", "r²SCAN single point with band energies (18 atoms, 128 k-points, bands at 127 k-points): 36 s on 16 vCPUs (Intel Xeon).", "r²SCAN single point with density of states (18 atoms, 48 k-points, 384-point k-mesh for the density of states): 30 s on 16 vCPUs (Intel Xeon).", "r²SCAN+SOC single point with density of states (18 atoms, 48 k-points, 384-point k-mesh for the density of states): 29 s on 16 vCPUs (AMD EPYC).", "Together these used 67 vCPU-minutes."]}}